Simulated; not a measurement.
{"material": "Pmmn CuTe(001) on P6₃/mmc Ta₄AlC₃(0001)", "family": "joints between two conductors", "design": {"substrate": "Ta4AlC3", "film": "CuTe", "fit": 1}, "method": "One abrupt interface between two stoichiometric slabs in vacuum, at 0 K, with the film strained to the substrate. Each crystal was relaxed beforehand in r²SCAN+rVV10 in VASP. The learned potential PET-MAD ranked its faces and endings, and with D3 chose the arrangement, and but for a ferromagnet set the film's thinning and inner displacements and each slab's far face, which DFT holds as they are. r²SCAN+rVV10 in our DFT code (PAW, 480 eV, dipole correction) relaxed up to 6 Å on each side of the interface, and the same atoms of each slab alone, for up to three pairs of endings. The values are those of the pair with the highest work of separation less what its two cuts cost in the potential.", "check_against_measurements": {"summary": "The works were compared with published values for 30 pairs. The 6 pairs of solid elements, whose values rest on estimated surface energies, were 0.27 J/m² off (root mean square), but the 24 of a metal on a carbide, nitride or boride, mostly measured as liquid drops and then raised by 28% (the median by which the solid metals' calculated surface energies exceed their liquids' measured surface tensions), were 1.3 J/m² too high on average, and their differences hardly beat predicting none (1.15 against 1.26 J/m²). The work functions of 41 faces, nearly all of elements, were 0.31 eV off, and 0.11 eV too low on average. Works between other compounds, and the distance, are unchecked. About a fifth of the library was added after this comparison: most of its magnets, ordered alloys and semimetals, every crystal of over 24 atoms, and those with Pr, Nd or a noble gas.", "properties": {"work of separation": {"bar": "missed, with an error in a change of 1.18 J/m², against a bar of 0.45 and 1.44 for predicting no change", "least_change_taken_as_resolved": "1.45 J/m²"}, "contact potential": {"bar": "missed, with an error in a change of 0.41 eV, against a bar of 0.30 and 0.82 for predicting no change", "least_change_taken_as_resolved": "0.45 eV"}}}, "warnings": ["Nothing tests whether the two crystals would react, or whether this interface could be grown. Other faces, endings or oxygen contents can give very different values."], "caution": "Some of these results are doubtful; see the notes after them.", "substrate": {"formula": "Ta4AlC3", "space_group": "P6_3/mmc", "lattice_lengths_A": [3.118, 3.118, 24.13], "face": "(0001)", "cells_in_the_ending": 1, "outer_planes_before_relaxing": "Ta, C at 1.2 Å, Ta at 2.5 Å", "bare_work_function_eV": 4.89}, "film": {"formula": "CuTe", "space_group": "Pmmn", "lattice_lengths_A": [3.195, 3.984, 7.101], "face": "(001)", "cells_in_the_ending": 1, "outer_planes_before_relaxing": "Te, Cu at 1.7 Å, Cu at 2.2 Å", "bare_work_function_eV": 4.61}, "fit": "4 cells of CuTe(001) on 6 of Ta₄AlC₃(0001), with [100] along [11-20], in 50.5 Å² and 80 atoms; the film is strained by +1.7% and −2.4% in the plane and +0.1% along its normal", "values": {"work_of_separation_J_per_m2": 1.61, "shortest_distance_across_A": 2.84, "contact_potential_eV": -0.28}, "standard_errors": {}, "definitions": {"work_of_separation_J_per_m2": "The energy to part the interface into two relaxed slabs, with the film still strained.", "shortest_distance_across_A": "The shortest distance between an atom of the substrate and one of the film.", "contact_potential_eV": "The film's work function less the substrate's, on the bare faces that join."}, "search": ["the learned potential PET-MAD, with D3's dispersion, relaxed 32 placings of 2 pairs of endings, and has a work of separation of 2.18 J/m² for this one", "Ta₄AlC₃ ends, before relaxing and in one cell of its face, in Ta, C at 1.2 Å, Ta at 2.5 Å", "CuTe ends, before relaxing and in one cell of its face, in Te, Cu at 1.7 Å, Cu at 2.2 Å"], "other_endings": ["in the same DFT with Ta₄AlC₃ ending in Al, Ta at 2.2 Å, which ranks 0.60 J/m² behind: contact potential +0.16 eV and work of separation 1.02 J/m²"], "bonding": "shortest distance across 2.84 Å (Te–Ta, the film's atom first); contacts within 1.17 times their covalent radii and 0.7 Å of both atoms' shortest: Te–Ta 19.8 per nm² at 2.84–3.54 Å", "structure": {"cell_A": [[3.118, 0.0, 0.0], [0.0, 16.204, 0.0], [0.0, 0.0, 38.4]], "symbols": "Al Ta C Ta C Ta C Ta Al Ta C Ta C Ta C Ta Al Ta C Ta C Ta C Ta Al Ta C Ta C Ta C Ta Al Ta C Ta C Ta C Ta Al Ta C Ta C Ta C Ta Te Cu Cu Te Te Cu Cu Te Te Cu Cu Te Te Cu Cu Te Te Cu Cu Te Te Cu Cu Te Te Cu Cu Te Te Cu Cu Te", "substrate_atoms": 48, "positions_from_the_learned_potential_A": [[1.56, 0.9, 7.7], [3.11, 0.0, 9.89], [3.12, 1.8, 11.08], [1.56, 0.9, 12.37], [3.12, 0.01, 13.68], [0.0, 1.81, 15.01], [1.56, 0.88, 16.26], [3.12, 16.18, 17.44], [0.0, 3.6, 7.7], [1.56, 2.7, 9.89], [1.56, 4.5, 11.08], [3.12, 3.6, 12.37], [1.56, 2.71, 13.69], [1.56, 4.52, 15.03], [0.0, 3.59, 16.32], [1.56, 2.65, 17.45], [1.56, 6.3, 7.7], [3.11, 5.41, 9.89], [3.12, 7.2, 11.08], [1.56, 6.3, 12.37], [3.12, 5.4, 13.7], [0.0, 7.19, 15.04], [1.56, 6.31, 16.34], [3.12, 5.36, 17.5], [0.0, 9.0, 7.7], [1.56, 8.11, 9.89], [1.56, 9.9, 11.08], [3.12, 9.0, 12.37], [1.56, 8.1, 13.7], [1.56, 9.9, 15.03], [3.12, 9.02, 16.33], [1.56, 8.12, 17.47], [1.56, 11.7, 7.7], [3.11, 10.81, 9.89], [3.12, 12.6, 11.08], [1.56, 11.7, 12.37], [3.12, 10.79, 13.69], [0.0, 12.6, 15.0], [1.56, 11.71, 16.29], [3.12, 10.86, 17.51], [0.0, 14.4, 7.7], [1.56, 13.51, 9.89], [1.56, 15.3, 11.08], [3.12, 14.4, 12.37], [1.56, 13.5, 13.68], [1.56, 15.31, 14.99], [3.12, 14.4, 16.26], [1.56, 13.52, 17.43], [0.01, 2.07, 30.7], [0.01, 0.05, 29.07], [1.58, 2.08, 28.48], [1.57, 0.05, 26.86], [0.0, 2.1, 23.65], [0.0, 0.05, 22.15], [1.57, 2.12, 21.48], [1.56, 0.07, 19.82], [0.01, 14.22, 30.7], [0.01, 12.2, 29.07], [1.58, 14.23, 28.48], [1.57, 12.21, 26.86], [0.01, 14.21, 23.68], [0.02, 12.17, 22.15], [1.57, 14.2, 21.51], [1.55, 11.99, 19.81], [0.01, 10.17, 30.7], [0.01, 8.15, 29.07], [1.58, 10.18, 28.48], [1.57, 8.15, 26.86], [0.01, 10.26, 23.92], [0.01, 8.15, 22.46], [1.57, 10.15, 21.81], [1.56, 8.15, 20.21], [0.01, 6.12, 30.7], [0.01, 4.1, 29.07], [1.58, 6.13, 28.48], [1.57, 4.1, 26.86], [0.01, 6.04, 23.91], [0.02, 4.14, 22.12], [1.57, 6.15, 21.8], [1.55, 4.31, 19.76]], "relaxed_positions_A": [[1.56, 0.9, 7.7], [3.11, 0.0, 9.89], [3.12, 1.8, 11.08], [1.56, 0.9, 12.37], [3.12, 0.0, 13.68], [-0.0, 1.81, 15.02], [1.56, 0.9, 16.28], [3.12, 16.2, 17.45], [0.0, 3.6, 7.7], [1.56, 2.7, 9.89], [1.56, 4.5, 11.08], [3.12, 3.6, 12.37], [1.56, 2.71, 13.69], [1.56, 4.5, 15.03], [-0.0, 3.59, 16.33], [1.56, 2.68, 17.48], [1.56, 6.3, 7.7], [3.11, 5.41, 9.89], [3.12, 7.2, 11.08], [1.56, 6.3, 12.37], [3.12, 5.4, 13.7], [-0.0, 7.22, 15.04], [1.56, 6.31, 16.34], [3.12, 5.36, 17.5], [0.0, 9.0, 7.7], [1.56, 8.11, 9.89], [1.56, 9.9, 11.08], [3.12, 9.0, 12.37], [1.56, 8.1, 13.7], [1.56, 9.9, 15.05], [3.12, 9.0, 16.35], [1.56, 8.12, 17.5], [1.56, 11.7, 7.7], [3.11, 10.81, 9.89], [3.12, 12.6, 11.08], [1.56, 11.7, 12.37], [3.12, 10.8, 13.69], [-0.0, 12.6, 15.03], [1.56, 11.73, 16.32], [3.12, 10.85, 17.5], [0.0, 14.4, 7.7], [1.56, 13.51, 9.89], [1.56, 15.3, 11.08], [3.12, 14.4, 12.37], [1.56, 13.5, 13.69], [1.56, 15.29, 15.01], [3.12, 14.39, 16.29], [1.56, 13.54, 17.47], [0.0, 2.04, 30.9], [0.01, 0.01, 29.26], [1.57, 2.05, 28.67], [1.56, 0.02, 27.05], [0.0, 2.04, 23.69], [0.0, 0.03, 22.13], [1.56, 2.12, 21.47], [1.56, 0.05, 19.84], [0.0, 14.19, 30.9], [0.01, 12.17, 29.26], [1.57, 14.2, 28.67], [1.56, 12.17, 27.05], [0.0, 14.19, 23.65], [0.0, 12.12, 22.18], [1.56, 14.12, 21.43], [1.56, 11.86, 19.8], [0.0, 10.14, 30.9], [0.01, 8.12, 29.26], [1.57, 10.15, 28.67], [1.56, 8.12, 27.05], [0.0, 10.27, 24.01], [0.0, 8.12, 22.63], [1.56, 10.12, 21.89], [1.56, 8.11, 20.34], [0.0, 6.09, 30.9], [0.01, 4.06, 29.26], [1.57, 6.1, 28.67], [1.56, 4.07, 27.05], [0.0, 5.98, 24.02], [0.0, 4.11, 22.21], [1.56, 6.11, 21.9], [1.56, 4.35, 19.83]], "largest_force_eV_per_A": 0.032}, "notes_on_the_results": {"known_limit": "Where a line on other endings gives only their values, their warnings weren't printed. Such an ending may have a field, charge in its bands, next to no gap or rearranged atoms, as about half of those in a test of junctions did. "}, "run_times": ["structure search with the learned potential PET-MAD and D3 (80 atoms): 85 s on 16 vCPUs (AMD EPYC).", "r²SCAN+rVV10 relaxation of a slab in our DFT code, 5 runs (32 to 80 atoms): 22 to 547 s each on 16 vCPUs (AMD EPYC, Intel Xeon).", "r²SCAN+rVV10 single point of a slab in our DFT code, 5 runs (32 to 80 atoms): 18 to 193 s each on 16 vCPUs (AMD EPYC, Intel Xeon)."]}